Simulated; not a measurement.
{"formula": "YAuZn3", "space_group": "P2_1/m", "property": "relaxed structure and formation energy", "method": {"name": "r²SCAN", "program": "our DFT code", "known_error": "On alloys and other crystals with few anions or none in our tests, it missed measured formation enthalpies by 0.05 eV per atom and volumes by 1.5% on average. Its competing phases and elements may have used any of our builds. Put on one zero, their energies agreed within 0.13 meV per atom in nine of ten, but about one magnetic run in fifty ended in another state."}, "notes": ["A learned potential took the relaxation's first steps, and DFT finished it. No distortion of lower symmetry was looked for, except any that an order of spins or orbitals brings, so the crystal may be unstable against one.", "The values with spin–orbit coupling rest on a further run, with no atom moved. All the others leave it out. In our tests on six compounds, our DFT code and VASP differed by 0.01 eV per atom on average in the coupling's effect on the formation energy.", "The hull is built from a list of measured and predicted phases of these elements, in the same method. Most of those were relaxed by a learned potential and then loosely by DFT, which in a few left the potential's cell as it was.", "In our tests the cohesive energies of 22 transition metals missed by 0.4 eV per atom on average, and a compound carries its elements' errors in proportion.", "The states at the Fermi level are averaged over about 0.1 eV.", "A label such as Zn1 counts that element's sites, in the structure's order.", "The formation energy is relative to hcp Y (ferromagnetic in r²SCAN, unlike the real metal; the moments lower that metal by about 40 meV per Y atom), fcc Au and hcp Zn.", "Our list of phases has no other structure of this formula, so none was compared."], "values": {"formation_energy_eV_per_atom": -0.472, "energy_above_hull_meV_per_atom": 39, "cohesive_energy_eV_per_atom": 2.86, "band_gap_eV": 0.0, "states_at_fermi_level_per_eV_per_atom": 0.38, "unenhanced_sommerfeld_coefficient_mJ_per_K2_per_mol_of_atoms": 0.9, "density_g_per_cm3": 8.95, "volume_Å3_per_atom": 17.9, "magnetic_order": "none", "formation_energy_with_spin_orbit_eV_per_atom": -0.486, "band_gap_with_spin_orbit_eV": 0.0, "states_at_fermi_level_with_spin_orbit_per_eV_per_atom": 0.38, "dimensions_of_bonding": 3, "is_polar": false, "nearest_neighbours_Å": {"Zn–Zn": 2.61, "Au–Zn": 2.65, "Y–Au": 2.96}, "neighbours": {"Y": "4 Au (2 at 2.96, 1 at 3.07 and 1 at 3.09 Å), 12 Zn at 2.99 to 3.47 Å and 2 Y at 3.72 Å", "Au": "5 Zn (1 at 2.65, 2 at 2.67 and 2 at 2.76 Å), 4 Y (2 at 2.96, 1 at 3.07 and 1 at 3.09 Å) and 2 Au at 3.20 Å", "Zn1": "6 Zn (2 at 2.61, 2 at 2.65 and 2 at 3.07 Å), 1 Au at 2.65 Å and 4 Y (1 at 2.99, 2 at 3.03 and 1 at 3.47 Å)", "Zn2": "5 Zn at 2.61 to 2.70 Å, 2 Au at 2.67 and 2.76 Å and 4 Y at 3.27 to 3.47 Å"}, "lowest_mixture_of_other_formulas": [{"formula": "Y3Au4Zn7", "space_group": "C2/m", "share_of_atoms": 0.487, "formation_energy_eV_per_atom": -0.577, "structure_is_from": "Alexandria"}, {"formula": "Y2Zn17", "space_group": "R-3m", "share_of_atoms": 0.33, "formation_energy_eV_per_atom": -0.283, "structure_is_from": "the Materials Project"}, {"formula": "YAuZn", "space_group": "Pnma", "share_of_atoms": 0.183, "formation_energy_eV_per_atom": -0.749, "structure_is_by_analogy": true}], "energy_above_that_mixture_meV_per_atom": 39}, "structure": {"cell": {"a": 5.628, "b": 5.309, "c": 5.992, "beta": 91.44}, "sites": [["Y", "2e", 0.1576, 0.25, 0.1635], ["Au", "2e", 0.6493, 0.25, 0.9539], ["Zn", "2e", 0.9431, 0.25, 0.6151], ["Zn", "4f", 0.3436, 0.0044, 0.6607]], "relaxed_in": "r²SCAN", "before_relaxation": {"source": "a calculated one from the Alexandria database", "space_group": "P2_1/m", "cell": {"a": 5.615, "b": 5.358, "c": 6.151, "beta": 91.22}, "sites": [["Y", "2e", 0.1554, 0.25, 0.1654], ["Au", "2e", 0.6509, 0.25, 0.9569], ["Zn", "2e", 0.9379, 0.25, 0.6138], ["Zn", "4f", 0.3482, 0.0047, 0.6609]]}}, "notes_on_the_results": {"notes": ["No lower state came from starting with parallel or opposed spins."]}, "run_times": {"relaxation_and_ground_state": ["The learned potential PET-MAD, first guess at the structure, which DFT may not use (10 atoms): 11 s on 4 vCPUs (Intel Xeon).", "Our DFT code, r²SCAN single point, 4 runs (10 atoms): from 7 s (200 k-points, light settings) to 8 s (48 k-points, spin-polarised) on 4 vCPUs (AMD EPYC), summing to 29 s.", "Our DFT code, r²SCAN single point, 9 runs: from 8 s (10 atoms, 200 k-points, spin-polarised, light settings) to 17 s (20 atoms, 100 k-points, spin-polarised, light settings) on 16 vCPUs (AMD EPYC), summing to 1.8 min.", "Our DFT code, r²SCAN relaxation (10 atoms, 224 k-points, 6 steps): 16 s on 16 vCPUs (AMD EPYC).", "Our DFT code, r²SCAN single point with band energies (10 atoms, 250 k-points, bands at 353 k-points): 8 s on 16 vCPUs (AMD EPYC).", "Our DFT code, r²SCAN single point with density of states (10 atoms, 108 k-points, 864-point k-mesh for the density of states): 10 s on 16 vCPUs (AMD EPYC).", "Our DFT code, r²SCAN+SOC single point with density of states (10 atoms, 108 k-points, 864-point k-mesh for the density of states): 42 s on 16 vCPUs (AMD EPYC).", "Together these used 51 vCPU-minutes."]}}